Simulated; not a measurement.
{"formula": "Cu2Nb3S6", "space_group": "P3m1", "property": "band gap", "method": {"name": "HSE06, without phonons or spin–orbit coupling", "program": "dft", "known_error": "In our tests HSE06 left no gap in two magnets that are measured to have one of about 1 eV or more."}, "notes": ["The calculation keeps the crystal's symmetry, so it could miss a gap that needs orbitals or charges to order, or atoms to pair."], "caution": "The crystal's structure or ground state is in some doubt; see the notes after the results.", "values": {"band_gap_eV": 0.0}, "structure": {"cell": {"a": 3.361, "c": 38.858}, "sites": [["Cu", "1a", 0, 0, 0], ["Cu", "1a", 0, 0, 0.3275], ["Cu", "1a", 0, 0, 0.6533], ["Cu", "1b", "1/3", "2/3", 0.9588], ["Nb", "1a", 0, 0, 0.0749], ["Nb", "1a", 0, 0, 0.401], ["Nb", "1a", 0, 0, 0.7268], ["Nb", "1b", "1/3", "2/3", 0.2312], ["Nb", "1b", "1/3", "2/3", 0.557], ["Nb", "1b", "1/3", "2/3", 0.8839], ["S", "1a", 0, 0, 0.1923], ["S", "1a", 0, 0, 0.2714], ["S", "1a", 0, 0, 0.5181], ["S", "1a", 0, 0, 0.5972], ["S", "1a", 0, 0, 0.8444], ["S", "1a", 0, 0, 0.9248], ["S", "1b", "1/3", "2/3", 0.0339], ["S", "1b", "1/3", "2/3", 0.1144], ["S", "1b", "1/3", "2/3", 0.3596], ["S", "1b", "1/3", "2/3", 0.4401], ["S", "1b", "1/3", "2/3", 0.6854], ["S", "1b", "1/3", "2/3", 0.766]], "relaxed_in": "r²SCAN+rVV10", "starting_structure": "a calculated one from the Materials Project"}, "ground_state": {"method": "r²SCAN+rVV10", "program": "dft", "energy_above_hull_meV_per_atom": 106, "band_gap_eV": 0.0, "magnetic_order": "ferromagnetic", "kind_of_order_is_decided_in_this_method": false}, "notes_on_the_results": {"notes": ["Neither spin has a gap at the Fermi level in HSE06.", "The remaining notes are on the crystal's structure and ground state.", "The crystal's relaxation moved far from the starting structure.", "The crystal lies 106 meV per atom above another structure of this formula, one from our own calculations in space group Cmc2_1.", "The magnetic order is undecided, since the lowest states are too close to rank with confidence. DFT often gives a metal weak moments that the real one lacks, so this one's may not be real."]}, "run_times": {"this_property": ["HSE06 single point with band energies (22 atoms, 64 k-points, bands at 7 k-points, spin-polarised): 19 min on 32 vCPUs (Intel Xeon).", "PBEsol+U single point, 5 runs (22 atoms, 25 k-points, spin-polarised): 23 to 64 s each on 4 vCPUs (Intel Xeon), summing to 3.3 min.", "PBEsol+U search for the lowest filling of the orbitals (22 atoms, 25 k-points, spin-polarised, light settings): 5.3 min on 4 vCPUs (Intel Xeon).", "HSE06 single point with band energies (22 atoms, 64 k-points, bands at 7 k-points, spin-polarised): 5.0 min on 32 vCPUs (Intel Xeon).", "Together these used 13 vCPU-hours."]}}